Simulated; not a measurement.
{"formula": "C17H13N3OS", "space_group": "P2_1/m", "property": "electric field gradients and quadrupole couplings", "method": {"name": "r²SCAN+rVV10", "program": "dft", "known_error": "In our tests on 74 crystals, 83 quadrupole couplings of various elements lay typically 10% from the measured ones, and within 25% four times in five, though small ones can be far off."}, "notes": ["The gradients are for atoms at rest. Vzz is the tensor's principal value of largest size. A coupling is the size of eQVzz/h, for the isotope's tabulated quadrupole moment Q (Stone, IAEA, INDC(NDS)-0833, 2021). A site's number counts its element's sites in the structure's order.", "Our tests had no ²H, and no ¹⁴N in a molecule. Where water or a CH₃, NH₃ or NH₄ group turns, a measured coupling is an average, and can be far smaller.", "The remaining notes are on the crystal's structure and ground state.", "In a crystal of molecules, the gap in r²SCAN+rVV10 was typically 35 to 45% narrower than by G₀W₀ in our tests."], "caution": "Some of these results are doubtful; see the notes after them.", "structure": {"cell": {"a": 10.217, "b": 6.697, "c": 10.496, "beta": 102.38}, "sites": [["C", "2e", 0.0102, 0.25, 0.0379], ["C", "2e", 0.015, 0.25, 0.1716], ["C", "2e", 0.1302, 0.25, 0.993], ["C", "2e", 0.1396, 0.25, 0.2566], ["C", "2e", 0.2545, 0.25, 0.0783], ["C", "2e", 0.258, 0.25, 0.2111], ["C", "2e", 0.5258, 0.25, 0.8344], ["C", "2e", 0.6611, 0.25, 0.8266], ["C", "2e", 0.6964, 0.25, 0.4888], ["C", "2e", 0.7002, 0.25, 0.7084], ["C", "2e", 0.7608, 0.25, 0.9485], ["C", "2e", 0.835, 0.25, 0.6998], ["C", "2e", 0.8414, 0.25, 0.5644], ["C", "2e", 0.9309, 0.25, 0.814], ["C", "2e", 0.9471, 0.25, 0.508], ["C", "4f", 0.3412, 0.5622, 0.5909], ["H", "2e", 0.0494, 0.25, 0.5636], ["H", "2e", 0.1436, 0.25, 0.3606], ["H", "2e", 0.3447, 0.25, 0.0401], ["H", "2e", 0.3539, 0.25, 0.2798], ["H", "2e", 0.6378, 0.25, 0.0595], ["H", "2e", 0.9325, 0.25, 0.4029], ["H", "2e", 0.9221, 0.25, 0.2044], ["H", "4f", 0.2868, 0.5559, 0.6697], ["H", "4f", 0.3169, 0.0707, 0.5303], ["H", "4f", 0.4483, 0.5602, 0.6338], ["O", "2e", 0.6164, 0.25, 0.5925], ["N", "2e", 0.4148, 0.25, 0.8446], ["N", "2e", 0.7383, 0.25, 0.0642], ["N", "2e", 0.8968, 0.25, 0.9342], ["S", "2e", 0.1006, 0.25, 0.8235]], "relaxed_in": "r²SCAN+rVV10", "starting_structure": "a measured one from the Crystallography Open Database"}, "values": {"sites": {"C1": {"Vzz_1e21_V_per_m2": -2.72, "asymmetry": 0.44}, "C2": {"Vzz_1e21_V_per_m2": 2.75, "asymmetry": 0.65}, "C3": {"Vzz_1e21_V_per_m2": -2.38, "asymmetry": 0.29}, "C4": {"Vzz_1e21_V_per_m2": 2.78, "asymmetry": 0.11}, "C5": {"Vzz_1e21_V_per_m2": 2.62, "asymmetry": 0.42}, "C6": {"Vzz_1e21_V_per_m2": 2.66, "asymmetry": 0.2}, "C7": {"Vzz_1e21_V_per_m2": -3.54, "asymmetry": 0.07}, "C8": {"Vzz_1e21_V_per_m2": -1.78, "asymmetry": 1.0}, "C9": {"Vzz_1e21_V_per_m2": 5.03, "asymmetry": 0.07}, "C10": {"Vzz_1e21_V_per_m2": -3.71, "asymmetry": 0.34}, "C11": {"Vzz_1e21_V_per_m2": -2.83, "asymmetry": 0.0}, "C12": {"Vzz_1e21_V_per_m2": -0.195, "asymmetry": 0.69}, "C13": {"Vzz_1e21_V_per_m2": 2.12, "asymmetry": 0.98}, "C14": {"Vzz_1e21_V_per_m2": -2.3, "asymmetry": 0.2}, "C15": {"Vzz_1e21_V_per_m2": 1.73, "asymmetry": 0.38}, "C16": {"Vzz_1e21_V_per_m2": 0.86, "asymmetry": 0.3}, "H1": {"Vzz_1e21_V_per_m2": 2.98, "asymmetry": 0.1, "isotope": "2H", "quadrupole_coupling_size_MHz": 0.206, "highest_NQR_line_MHz": 0.159}, "H2": {"Vzz_1e21_V_per_m2": 2.91, "asymmetry": 0.08, "isotope": "2H", "quadrupole_coupling_size_MHz": 0.201, "highest_NQR_line_MHz": 0.155}, "H3": {"Vzz_1e21_V_per_m2": 2.85, "asymmetry": 0.06, "isotope": "2H", "quadrupole_coupling_size_MHz": 0.197, "highest_NQR_line_MHz": 0.151}, "H4": {"Vzz_1e21_V_per_m2": 2.91, "asymmetry": 0.06, "isotope": "2H", "quadrupole_coupling_size_MHz": 0.201, "highest_NQR_line_MHz": 0.154}, "H5": {"Vzz_1e21_V_per_m2": 3.68, "asymmetry": 0.05, "isotope": "2H", "quadrupole_coupling_size_MHz": 0.254, "highest_NQR_line_MHz": 0.194}, "H6": {"Vzz_1e21_V_per_m2": 3.0, "asymmetry": 0.09, "isotope": "2H", "quadrupole_coupling_size_MHz": 0.207, "highest_NQR_line_MHz": 0.16}, "H7": {"Vzz_1e21_V_per_m2": 2.87, "asymmetry": 0.05, "isotope": "2H", "quadrupole_coupling_size_MHz": 0.198, "highest_NQR_line_MHz": 0.151}, "H8": {"Vzz_1e21_V_per_m2": 2.76, "asymmetry": 0.03, "isotope": "2H", "quadrupole_coupling_size_MHz": 0.191, "highest_NQR_line_MHz": 0.144}, "H9": {"Vzz_1e21_V_per_m2": 2.85, "asymmetry": 0.03, "isotope": "2H", "quadrupole_coupling_size_MHz": 0.197, "highest_NQR_line_MHz": 0.149}, "H10": {"Vzz_1e21_V_per_m2": 2.83, "asymmetry": 0.04, "isotope": "2H", "quadrupole_coupling_size_MHz": 0.195, "highest_NQR_line_MHz": 0.149}, "O": {"Vzz_1e21_V_per_m2": 15.3, "asymmetry": 0.64, "isotope": "17O", "quadrupole_coupling_size_MHz": 9.45, "highest_NQR_line_MHz": 2.65}, "N1": {"Vzz_1e21_V_per_m2": -7.56, "asymmetry": 0.47, "Vzz_axis": "towards a neighbouring C", "isotope": "14N", "quadrupole_coupling_size_MHz": 3.74, "highest_NQR_line_MHz": 3.24}, "N2": {"Vzz_1e21_V_per_m2": -6.15, "asymmetry": 0.51, "Vzz_axis": "at 56° to the line to its nearest atom, an H", "isotope": "14N", "quadrupole_coupling_size_MHz": 3.04, "highest_NQR_line_MHz": 2.67}, "N3": {"Vzz_1e21_V_per_m2": -6.86, "asymmetry": 0.07, "Vzz_axis": "along b", "isotope": "14N", "quadrupole_coupling_size_MHz": 3.39, "highest_NQR_line_MHz": 2.6}, "S": {"Vzz_1e21_V_per_m2": 18.2, "asymmetry": 0.83, "isotope": "33S", "quadrupole_coupling_size_MHz": 30.5, "highest_NQR_line_MHz": 16.9}}}, "ground_state": {"method": "r²SCAN+rVV10", "program": "dft", "energy_above_hull_meV_per_atom": 250, "magnetic_order": "none"}, "notes_on_the_results": {"notes": ["By Löwdin's projections, N1's p orbital along the axis of Vzz holds 1.49 electrons, and the two across it 1.13 each on average; N2's p orbital along the axis of Vzz holds 1.59 electrons, and the two across it 1.26 each on average; N3's p orbital along the axis of Vzz holds 1.50 electrons, and the two across it 1.18 each on average. These counts move charge from anions to cations, so they compare only between sites with like neighbours, and to about 0.03 electron. In our tests such counts followed large changes of a gradient, but not always those of about 10%.", "Where the asymmetry is near 1, Vzz's sign and axis say little."]}, "run_times": {"this_property": ["r²SCAN+rVV10 single point with electric field gradients (70 atoms, 54 k-points): 24 s on 16 vCPUs (Intel Xeon).", "r²SCAN+rVV10 single point (70 atoms, 54 k-points): 78 s on 16 vCPUs (Intel Xeon).", "Together these used 27 vCPU-minutes."]}}